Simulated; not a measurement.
{"formula": "Cu2Zn3Al", "space_group": "Fddd", "property": "optical response and colour of a metal", "method": {"name": "r²SCAN", "program": "dft", "known_error": "In our tests on 21 metals, its reflectance near 633 nm missed the measured one by 4 percentage points in the median, but by 19 to 28 in copper, TiN and AuAl₂, and in an earlier test by 38 in VN."}, "notes": ["The spectrum is that of independent particles, without local fields or spin–orbit coupling. The free electrons' damping isn't calculated, but taken as 0.1 eV. The transitions between bands are smeared by 0.1 eV, and their lifetimes, which would smooth peaks and dips, are left out.", "A reflectance is a flat surface's at normal incidence, and the colour is that of its mirror reflection in daylight. They and ε are means over polarisations. The film is free-standing and has that mean ε, and the sunlight is AM1.5G. The sphere is far smaller than the wavelength, and a value for a range is a mean over photon energy.", "r²SCAN puts the filled d bands of Cu too high, so any transitions from them begin too low, in a true metal by some tenths of an eV.", "The lowest plasmon is taken as the first energy at which ε₁ rises through zero with an ε₂ under 2, or under 5 if that zero is sharp. The strongest peak of energy loss can lie far higher. Over 8 eV ε₁ often grazes zero, so the plasmon can be many eV wide, and another zero could have counted. Its energy hasn't been tested against measurement."], "values": {"unscreened_plasma_energy_of_free_electrons_eV": 7.95, "least_unscreened_plasma_energy_over_polarisations_eV": 7.39, "polarisation_of_plasmon_and_onset": "along a", "lowest_plasmon_eV": 14.16, "interband_onset_eV": null, "reflectance_percent": {"450 nm": 74, "550 nm": 76, "633 nm": 75, "650 nm": 75}, "permittivity_at_633_nm": {"ε1": -22, "ε2": 26}, "interband_ε2": {"0.5 eV": 56, "0.75 eV": 35, "1 eV": 29, "1.25 eV": 38, "1.5 eV": 32, "2 eV": 24, "3 eV": 8.5, "5 eV": 6.4}, "plasmonic_quality_−ε1/ε2_at_633_nm": 0.85, "colour_CIELAB": {"L*": 90, "a*": -1, "b*": 1, "C*": 1}, "sunlight_absorbed_by_an_opaque_piece_percent": 23, "daylight_through_a_10_nm_film_percent": 16, "width_of_hyperbolic_range_eV": 0.0, "absorption_of_a_small_sphere_in_water_um2_per_um3": {"400 to 700 nm": 11, "700 to 1350 nm": 2.8}, "mean_interband_ε2_from_800_to_2500_nm": 36}, "structure": {"origin_choice": 2, "cell": {"a": 5.334, "b": 7.492, "c": 15.702}, "sites": [["Cu", "16g", 0.125, 0.125, 0.4586], ["Zn", "8a", 0.125, 0.125, 0.125], ["Zn", "16g", 0.125, 0.125, 0.2913], ["Al", "8b", 0.125, 0.125, 0.625]], "relaxed_in": "r²SCAN", "starting_structure": "a calculated one from the Alexandria database"}, "ground_state": {"method": "r²SCAN", "program": "dft", "energy_above_hull_meV_per_atom": 73, "magnetic_order": "none"}, "notes_on_the_results": {"notes": ["The free electrons' plasma energy is 7.95 eV (8.3 along a, 8.1 along b and 7.4 along c). The plasmon is given for light polarised along a, where the crystal conducts best. With the transitions between bands, the lowest plasmon lies at 14.16 eV, where that polarisation's ε₁ rises through zero and ε₂, with the free electrons' part, is 0.91.", "Up to 8 eV, the mean ε₂ of the transitions between bands has local peaks of 38 at 1.3 eV and 10 at 4.0 eV. For light polarised along a, the ε₂ of the transitions between bands is already over 1 at 0.3 eV, the lowest energy that is looked at, so no onset is given. A clear window, in which it stays under 1 just above the plasmon, is looked for only where the plasmon lies under 5 eV.", "At 633 nm, depending on the polarisation, it reflects 80% along a, 75% along b and 72% along c, a contrast of 8 points.", "The absorption of a small sphere of it in water has no strong, clear peak between 0.5 and 5 eV, but rises to 69 μm² per μm³ by 5 eV. The sphere's plasmon needs ε₁ near −3.5 and a small ε₂."]}, "run_times": {"this_property": ["r²SCAN single point with independent-particle optics (12 atoms, 384 k-points, 192-point k-mesh for the optics, 130 bands, k·p interpolation between the k-points): 2.4 min on 4 vCPUs (AMD EPYC)."]}}